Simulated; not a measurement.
{"formula": "KBN2H6", "space_group": "P2_1", "property": "Seebeck coefficient against doping and temperature", "of": {"carriers": "electrons"}, "method": {"name": "Boltzmann equation at a constant relaxation time, on HSE06's bands with spin–orbit coupling, as our own script fitted them to its levels and r²SCAN's", "program": "The DFT code and BoltzTraP2 26.3.1", "known_error": "In our only tests with gaps over 1 eV in r²SCAN, on three oxides and TiCoSb, whose gaps reach 2.2 eV, it fell short of all 14 measured coefficients, typically by a third."}, "notes": ["BoltzTraP2 interpolated the bands from 270 k-points that symmetry leaves distinct, and misses further points near the edges by about 1 meV.", "Each mass is that of one parabolic band with as many electrons and the same conductivity or Seebeck coefficient.", "The values without an axis are for grains of all orientations side by side. In so low a symmetry the axes are the conductivity's principal ones, which are found anew at each doping and temperature.", "While one sign of carrier conducts, the coefficient depends on how the relaxation time changes with energy, and not on its length. The second set of values has scattering in proportion to the density of states, which in doped crystals missed measurements by more, nearly always falling short, and sometimes had the wrong sign.", "The highest power factor is sought among the dopings of 10¹⁷ to 10²¹ per cm³ that give the coefficient the carriers' own sign, and leave the Fermi level within 0.5 eV of the gap.", "Doping only moves the Fermi level in the static crystal's bands, which is crude at 10²¹ per cm³. Phonon drag and polarons are left out, and whether the crystal can be so doped or so heated isn't calculated.", "The remaining notes are on the crystal's structure and ground state.", "The gap in r²SCAN+rVV10 is typically 20 to 30% too narrow, by our tests."], "caution": "The crystal's structure or ground state is in some doubt; see the notes after the results.", "structure": {"cell": {"a": 5.607, "b": 6.34, "c": 5.451, "beta": 109.53}, "sites": [["K", "2a", 0.23, 0, 0.1297], ["B", "2a", 0.3913, 0.5028, 0.2089], ["N", "2a", 0.0598, 0.6345, 0.3695], ["N", "2a", 0.1866, 0.446, 0.3259], ["H", "2a", 0.1036, 0.0911, 0.6015], ["H", "2a", 0.1679, 0.7065, 0.5377], ["H", "2a", 0.26, 0.3681, 0.4984], ["H", "2a", 0.2959, 0.5616, -0.0193], ["H", "2a", 0.4743, 0.8484, 0.7847], ["H", "2a", 0.4688, 0.1484, 0.6714]], "relaxed_in": "r²SCAN+rVV10", "starting_structure": "a calculated one from the Materials Cloud three-dimensional crystals database, as copied in the data set Massive Atomic Diversity"}, "values": {"net_doping_per_cm3": [1e+18, 1e+19, 1e+20, 1e+21], "seebeck_coefficient_microvolt_per_K": {"300 K": [-589, -391, -203, -64], "600 K": [-681, -483, -288, -114], "900 K": [-729, -531, -334, -148]}, "seebeck_coefficient_with_scattering_by_density_of_states_microvolt_per_K": {"300 K": [-530, -333, -152, -44], "600 K": [-627, -429, -237, -82], "900 K": [-681, -483, -287, -111]}, "seebeck_coefficient_by_axis_microvolt_per_K": {"best conducting": {"300 K": [-592, -394, -206, -67], "600 K": [-685, -487, -292, -116], "900 K": [-732, -534, -337, -148]}, "second": {"300 K": [-581, -383, -193, -64], "600 K": [-666, -468, -273, -116], "900 K": [-733, -534, -338, -153]}, "third": {"300 K": [-588, -391, -203, -54], "600 K": [-682, -484, -289, -105], "900 K": [-716, -518, -321, -139]}}, "conductivity_over_relaxation_time_1e18_per_ohm_m_s": {"300 K": [0.024, 0.24, 2.3, 20], "600 K": [0.022, 0.22, 2.1, 19], "900 K": [0.02, 0.2, 2.0, 18]}, "conductivity_over_relaxation_time_by_axis_1e18_per_ohm_m_s": {"best conducting": {"300 K": [0.043, 0.42, 4.2, 39], "600 K": [0.04, 0.4, 4.0, 37], "900 K": [0.037, 0.37, 3.7, 35]}, "second": {"300 K": [0.015, 0.15, 1.5, 11], "600 K": [0.013, 0.13, 1.2, 11], "900 K": [0.011, 0.11, 1.1, 10]}, "third": {"300 K": [0.013, 0.13, 1.3, 10], "600 K": [0.012, 0.12, 1.2, 9.9], "900 K": [0.011, 0.11, 1.1, 9.2]}}, "fermi_level_above_the_conduction_band_bottom_eV": {"300 K": [-0.11, -0.05, 0.02, 0.15], "600 K": [-0.28, -0.16, -0.04, 0.14], "900 K": [-0.47, -0.29, -0.11, 0.12]}, "conductivity_mass_in_electron_masses": {"300 K": [1.2, 1.2, 1.2, 1.4], "600 K": [1.3, 1.3, 1.3, 1.5], "900 K": [1.4, 1.4, 1.4, 1.6]}, "seebeck_mass_in_electron_masses": {"300 K": [2.1, 2.1, 2.1, 2.2], "600 K": [2.1, 2.1, 2.1, 2.1], "900 K": [2.1, 2.1, 2.1, 2.0]}, "highest_power_factor_over_relaxation_time_1e10_W_per_m_K2_s": {"300 K": 11, "600 K": 26, "900 K": 40}, "doping_at_that_power_factor_per_cm3": {"300 K": 3e+20, "600 K": 6e+20, "900 K": 8e+20}, "seebeck_coefficient_at_that_power_factor_microvolt_per_K": {"300 K": -133, "600 K": -150, "900 K": -165}, "gap_of_these_bands_eV": 5.99}, "ground_state": {"method": "r²SCAN+rVV10", "program": "dft", "energy_above_hull_meV_per_atom": 211, "magnetic_order": "none"}, "notes_on_the_results": {"notes": ["The bands are r²SCAN's, corrected by a fit to HSE06's own levels at 62 k-points. Near the edges the fit misses a point that is left out of it by about 1 meV, on average.", "The bands have a gap of 5.99 eV, against a gap of 5.07 eV in r²SCAN with spin–orbit coupling.", "Within 0.3 eV of their bottom, the conduction bands have minima at a point near k = (0.28, 0, −0.21) (2 valleys). Here k is in the reciprocal axes of the conventional cell. Valleys with a barrier of under 15 meV between them count as one.", "The remaining notes are on the crystal's structure and ground state.", "The crystal's relaxation moved far from the starting structure.", "The crystal's strongest bonds, judged by their lengths, formed layers before its relaxation, and now form a three-dimensional network."]}, "run_times": {"this_property": ["r²SCAN single point (20 atoms, 48 k-points): 10 s on 4 vCPUs (AMD EPYC).", "r²SCAN single point (20 atoms, 192 k-points): 7 s on 16 vCPUs (AMD EPYC).", "r²SCAN single point with band energies (20 atoms, 48 k-points, bands at 121 k-points): 10 s on 16 vCPUs (AMD EPYC).", "r²SCAN single point with band energies, 2 runs (20 atoms, 48 k-points): 11 s (bands at 26 k-points) and 13 s (bands at 35 k-points) on 4 vCPUs (AMD EPYC).", "r²SCAN+SOC single point with band energies, 6 runs (20 atoms, 48 k-points): from 4 s (bands at 4 k-points) to 32 s (bands at 215 k-points) on 16 vCPUs, summing to 90 s.", "Gaussian-process model of a hybrid's correction to the bands, 3 runs: 1 to 3 s each on 4 vCPUs (AMD EPYC), summing to 5 s.", "HSE06+SOC single point with band energies, 2 runs (20 atoms, 36 k-points, light settings): 2.0 min (bands at 20 k-points) and 2.7 min (bands at 28 k-points) on 16 vCPUs (Intel Xeon).", "BoltzTraP2, band interpolation and Boltzmann transport (20 atoms, 12 bands, 270 irreducible k-points): 7 s on 4 vCPUs (AMD EPYC).", "BoltzTraP2, band interpolation and search for valleys (20 atoms, 12 bands, 270 irreducible k-points): 3 s on 4 vCPUs (AMD EPYC).", "Together these used 1.8 vCPU-hours."]}}